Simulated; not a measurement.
{"formula": "MgRuPtGa", "space_group": "Pmmm", "property": "electric field gradients and quadrupole couplings", "method": {"name": "r²SCAN", "program": "dft", "known_error": "These runs use's own PAW data, which differ from the ground state's."}, "notes": ["The gradients are for atoms at rest. Vzz is the tensor's principal value of largest size. A coupling is the size of eQVzz/h, for the isotope's tabulated quadrupole moment Q (Stone, IAEA, INDC(NDS)-0833, 2021).", "Spin–orbit coupling is left out, which can move the gradients at and beside Pt. In our tests it moved some heavy elements' by next to nothing, and Bi's in Bi₂Se₃ by over half.", "We haven't compared a gradient at Pt with measurement, so the known error doesn't cover it."], "caution": "Some of these results are doubtful; see the notes after them.", "values": {"sites": {"Mg": {"Vzz_1e21_V_per_m2": -0.71, "asymmetry": 0.99, "isotope": "25Mg", "quadrupole_coupling_size_MHz": 3.41, "highest_NQR_line_MHz": 0.903}, "Ru": {"Vzz_1e21_V_per_m2": 2.8, "asymmetry": 0.51, "isotope": "101Ru", "quadrupole_coupling_size_MHz": 31.1, "highest_NQR_line_MHz": 8.92}, "Pt": {"Vzz_1e21_V_per_m2": 19.4, "asymmetry": 0.02, "Vzz_axis": "along a"}, "Ga": {"Vzz_1e21_V_per_m2": -5.74, "asymmetry": 0.44, "isotope": "69Ga", "quadrupole_coupling_size_MHz": 23.7, "highest_NQR_line_MHz": 12.2}}}, "structure": {"cell": {"a": 3.251, "b": 4.13, "c": 4.287}, "sites": [["Mg", "1a", 0, 0, 0], ["Ru", "1d", 0.5, 0, 0.5], ["Pt", "1f", 0.5, 0.5, 0], ["Ga", "1g", 0, 0.5, 0.5]], "relaxed_in": "r²SCAN", "starting_structure": "a calculated one from the Alexandria database"}, "ground_state": {"method": "r²SCAN", "program": "dft", "energy_above_hull_meV_per_atom": 75, "magnetic_order": "none"}, "notes_on_the_results": {"notes": ["By Löwdin's projections in the DFT code, Pt's d orbitals hold 9.21 electrons, and dxy + dx²−y² − (dxz + dyz)/2 − dz² is −0.09, with z along the axis of Vzz. These counts move charge from anions to cations, so they compare only between sites with like neighbours, and to about 0.03 electron. A positive imbalance makes Vzz more positive, but uneven p orbitals, which aren't counted, often outweigh it.", "The gradient at Pt is what is left of large parts that cancel.", "At Mg, Ru and Ga, a coarser mesh of k-points may change the gradient by up to a quarter, or by 0.04 × 10²¹ V/m² where it is small.", "Where the asymmetry is near 1, Vzz's sign and axis say little."]}, "run_times": {"this_property": ["r²SCAN single point with electric field gradients (4 atoms, 17,100 k-points): 1.9 min on 4 vCPUs (Intel Xeon).", "r²SCAN single point with electric field gradients on a coarser k-mesh as a check (4 atoms, 6,552 k-points): 38 s on 4 vCPUs (Intel Xeon).", "r²SCAN single point (4 atoms, 3,600 k-points): 52 s on 4 vCPUs (Intel Xeon).", "Together these used 14 vCPU-minutes."]}}